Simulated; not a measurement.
{"formula": "Ba2S3", "space_group": "Cm", "property": "electric field gradients and quadrupole couplings", "method": {"name": "r²SCAN+rVV10", "program": "dft", "known_error": "In our tests on 74 crystals, 83 quadrupole couplings of various elements lay typically 10% from the measured ones, and within 25% four times in five, though small ones can be far off."}, "notes": ["The gradients are for atoms at rest. Vzz is the tensor's principal value of largest size. A coupling is the size of eQVzz/h, for the isotope's tabulated quadrupole moment Q (Stone, IAEA, INDC(NDS)-0833, 2021). A site's number counts its element's sites in the structure's order.", "The remaining notes are on the crystal's structure and ground state.", "The gap in r²SCAN+rVV10 is typically 20 to 30% too narrow, by our tests."], "caution": "The crystal's structure or ground state is in some doubt; see the notes after the results.", "values": {"sites": {"Ba1": {"Vzz_1e21_V_per_m2": 5.98, "asymmetry": 0.23, "isotope": "137Ba", "quadrupole_coupling_size_MHz": 34.1, "highest_NQR_line_MHz": 17.2}, "Ba2": {"Vzz_1e21_V_per_m2": 11.1, "asymmetry": 0.18, "isotope": "137Ba", "quadrupole_coupling_size_MHz": 63.3, "highest_NQR_line_MHz": 31.8}, "S1": {"Vzz_1e21_V_per_m2": 1.47, "asymmetry": 0.51, "Vzz_axis": "towards a neighbouring S", "isotope": "33S", "quadrupole_coupling_size_MHz": 2.46, "highest_NQR_line_MHz": 1.28}, "S2": {"Vzz_1e21_V_per_m2": 24.5, "asymmetry": 0.03, "Vzz_axis": "towards a neighbouring S", "isotope": "33S", "quadrupole_coupling_size_MHz": 41.1, "highest_NQR_line_MHz": 20.6}, "S3": {"Vzz_1e21_V_per_m2": 29.0, "asymmetry": 0.09, "Vzz_axis": "towards a neighbouring S", "isotope": "33S", "quadrupole_coupling_size_MHz": 48.7, "highest_NQR_line_MHz": 24.4}}}, "structure": {"cell": {"a": 8.028, "b": 6.013, "c": 6.46, "beta": 98.42}, "sites": [["Ba", "2a", 0, 0, 0], ["Ba", "2a", 0.3862, 0, 0.475], ["S", "2a", 0.0028, 0, 0.5165], ["S", "2a", 0.3953, 0, 0.9637], ["S", "2a", 0.6362, 0, 0.1497]], "relaxed_in": "r²SCAN+rVV10", "starting_structure": "a calculated one from the Alexandria database"}, "ground_state": {"method": "r²SCAN+rVV10", "program": "dft", "energy_above_hull_meV_per_atom": 86, "magnetic_order": "none"}, "notes_on_the_results": {"notes": ["By Löwdin's projections, S1's p orbital along the axis of Vzz holds 1.61 electrons, and the two across it 1.63 each on average; S2's p orbital along the axis of Vzz holds 1.09 electrons, and the two across it 1.70 each on average; S3's p orbital along the axis of Vzz holds 1.01 electrons, and the two across it 1.72 each on average. These counts move charge from anions to cations, so they compare only between sites with like neighbours, and to about 0.03 electron. In our tests such counts followed large changes of a gradient, but not always those of about 10%.", "The remaining notes are on the crystal's structure and ground state.", "Another structure of this formula, one from the Materials Project in space group I4_1md, lies 46 meV per atom below the crystal."]}, "run_times": {"this_property": ["r²SCAN+rVV10 single point with electric field gradients (5 atoms, 240 k-points): 13 s on 4 vCPUs (AMD EPYC).", "r²SCAN+rVV10 single point (5 atoms, 240 k-points): 17 s on 4 vCPUs (AMD EPYC).", "Together these used 2.0 vCPU-minutes."]}}